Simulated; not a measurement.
{"formula": "ErCu2PuO2S2", "space_group": "P4mm", "property": "magnetic ground state among collinear orders", "method": {"name": "r²SCAN", "program": "our DFT code", "known_error": "On compounds of Ce, Yb and the actinides in our tests, it told rightly whether a magnet has a net moment or is an antiferromagnet in 29 of 41, and gave moments to 30 of 43 that have no magnetic order."}, "notes": ["The moments are spins alone, and a site's is that within a sphere whose radius is about 0.4 of its atom's shortest bond.", "Er is calculated as trivalent, with its 4f electrons held in the core, so their moment and levels are left out. Its PAW file is pslibrary's, regenerated with an added f projector that was set by agreement with VASP.", "r²SCAN binds monovalent Cu in oxides too weakly against divalent Cu and the metal, by about 0.1 eV for each Cu atom in our test against measurement. So it makes Cu₂O unstable against CuO and Cu, though the real one is stable.", "A partly filled 5f shell has several states in r²SCAN, and a calculation can end in one that is up to 0.1 eV per atom above the lowest, with another gap and another ranking of the magnetic orders.", "The moments on plutonium are the spins alone, without the orbital moment, which opposes the spin and is usually as large or larger. The real moments on plutonium, and their order, may be quite different, or they may vanish. With five 5f electrons plutonium's real moment is about 1 μB at most, and with six it is zero, so a larger spin here doesn't mean a larger real moment.", "r²SCAN puts the filled 5f levels of plutonium too high and the empty ones too low, so the real gap may be much wider than r²SCAN's."], "caution": "Some of these results are doubtful; see the notes after them.", "structure": {"cell": {"a": 3.819, "c": 8.38}, "sites": [["Er", "1a", 0, 0, 0], ["Cu", "2c", 0.5, 0, 0.3591], ["Pu", "1b", 0.5, 0.5, 0.7147], ["O", "2c", 0.5, 0, 0.8698], ["S", "1a", 0, 0, 0.5323], ["S", "1b", 0.5, 0.5, 0.1884]], "relaxed_in": "r²SCAN", "starting_structure": "a calculated one from the Open Quantum Materials Database"}, "values": {"magnetic_order_without_4f_moments": "ferromagnetic", "kind_of_order_is_decided_in_this_method": false, "net_moment_without_4f_moments_μB_per_formula_unit": 5.0, "magnetisation_without_4f_moments_T": 0.48, "site_moments_without_4f_moments_μB": {"Pu": 4.29}, "list_of_orders_from_another_structure_or_filling": [{"order": "spins opposed in 1/4 of the Pu–Pu pairs at 3.82 Å and none at 8.35 Å", "energy_meV_per_magnetic_atom": -38}, {"order": "parallel spins", "energy_meV_per_magnetic_atom": 0}, {"order": "spins opposed in none of the Pu–Pu pairs at 3.82 Å and all at 8.35 Å", "energy_meV_per_magnetic_atom": 1.1}, {"order": "spins opposed in all of the Pu–Pu pairs at 3.82 Å and all at 8.35 Å", "energy_meV_per_magnetic_atom": 61}]}, "ground_state": {"method": "r²SCAN", "program": "our DFT code", "energy_above_hull_meV_per_atom": 52}, "notes_on_the_results": {"notes": ["By their coarse meshes of k-points, the list's energies can be several meV off.", "The magnetic order is undecided, since the lowest states are too close to rank with confidence. One of them has opposed spins and no net moment, and the values are for another.", "No state is clearly lower than this one, of those found from seven collinear starts. The list's distances and energies, per Pu, are from rougher runs with fewer k-points, on the structure to which parallel spins first relaxed. With the two compared states relaxed and with the full k-points, the best other state lies 0.1 meV per Pu lower. That is so slight that parallel spins are shown by convention. The best other state turns over less often than the simplest orders do, as with two layers up and two down, or unevenly, as with one spin in four. Against parallel spins, the lowest of the simplest lies at +54 meV per Pu with the full k-points. The gap depends on the order: in r²SCAN and on the same k-points, another state, with opposed spins and no net moment, has a gap that is 0.11 eV wider. The list leaves out further states, from +62 up.", "Parallel spins gain 53 meV per Pu by a distortion that changes the crystal's symmetry, to which an opposed order led, and the comparison allows for that. Much of that gain may come from another filling of the f orbitals, and not from the atoms' moves.", "A distortion to a lower symmetry strains the crystal by up to 0.2% and shifts atoms by up to 0.02 Å, which is averaged out in the structure that is given. Before that averaging, Pu has 4 O (1 at 2.29, 2 at 2.31 and 1 at 2.33 Å).", "The list is from before parallel spins gained 53 meV per Pu, so its differences hold much of that gain, and aren't couplings of the spins.", "A further run with spin–orbit coupling isn't counted, since we couldn't show that it has the same state of the electrons.", "The bands are those of the cell of 32 atoms that gives the energy. It is made of copies or near copies of a smaller one, of 8 atoms, but a fresh run in that ended 7.9 meV per atom higher, with no gap on its own k-mesh. Such a difference can come from another state of the electrons, from a slight distortion that is lost, or from the k-mesh.", "A further start on the same structure and k-points, with our DFT code's light search for a lower state, ended at the same energy. That search tries few states, and is no full test of this one's stability, so there may be a lower one, with other bands."]}}